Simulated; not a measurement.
{"property": "core-level binding energies and their shifts (XPS)", "surface": "amorphous HfO₂ with 6.7 OH per nm²", "species": "SF4 (sulfur tetrafluoride), adsorbed whole. 1 of its F is bonded to 1 Hf of the surface.", "structure_from": "r²SCAN+rVV10 in our DFT code relaxed it, after a search with a learned potential. It's the lowest structure found in which the adsorbate stays whole, and its reactions, which may lead lower, weren't searched for. In that functional it lies at -1.06 eV from the clean slab and the free adsorbate.", "series": ["Core levels after adsorption of fluorinating gases on amorphous HfO₂ with 6.7 OH per nm², changing the gas", "Core levels after adsorption of compounds of S on amorphous HfO₂ with 6.7 OH per nm², changing the ligands", "Core levels after adsorption of the compounds MF4 on amorphous HfO₂ with 6.7 OH per nm², changing the central atom M", "Core levels after adsorption of SF4 on hydroxylated amorphous oxides, changing the oxide"], "slab": "The slab was cut from a glass that the learned potential PET-MAD-S 1.6 quenched from the melt, and that r²SCAN+rVV10 relaxed to zero stress. Its lower part is held, and carries three split water molecules. That potential placed the water, and annealed the slab, and r²SCAN+rVV10 then chose among several forms. Here its cell has 63 O, 28 Hf, 14 H, S and 4 F in all, on 1.19 nm², which makes 0.84 of the added species per nm². This is one patch of 1.2 nm² of one glass, whose sites differ from each other and from other patches'.", "definition": "A binding energy is the energy that takes one electron out of that atom's core shell, with the other electrons relaxed and the nuclei held, as in the main line of an X-ray photoelectron spectrum (XPS). It counts from the clean face's vacuum level, with the substrate's own lines held where they are on the clean face, as spectra are aligned in practice. A measured spectrum counts from the sample's Fermi level, and so lies several eV lower, so it's the distances between the lines here, the substrate's included, that compare with one. A shift is this line less the other, so that a positive one is a higher binding energy. Its initial-state part is the change in the depth of the shell's Kohn–Sham level without a hole, and its final-state part is the rest, which is negative where the hole is better screened. Satellites, multiplets and vibrations are left out.", "method": "Plane-wave PAW DFT in VASP 6.6.1, in r²SCAN, HSE06 and PBEsol, all on that one structure, with a cutoff of 450 eV, real-space projectors, Gaussian smearing of 0.05 eV, the Γ point, and the Coulomb kernel cut off across the vacuum. The PAW files are O, Hf_sv_GW, H, S_GW and F. Each energy is the difference of two self-consistent total energies, with and without the hole (ΔSCF). The hole is spherical and has no spin, and the rest of the core is frozen. The runs have no spin. The electron leaves the slab. Our own classical correction turns the thin slab, with a hole in every cell, into a thick solid with one hole. It treats the hole as a charge in a layered dielectric (after Komsa and Pasquarello, Phys. Rev. Lett. 110, 095505, 2013), whose permittivity is the slab's own answer to a field in r²SCAN. With a hole the bands' fillings are held, with few or no empty bands, so VASP's warnings of too few bands and of their order are expected. The energy is minimised until a step gains under 3 meV, or for at most 16 steps (twice, if those still gain over 30), in PBEsol from the ground state's orbitals, and then in each other functional from the last one's. That aims at the state which grows out of the ground state, though where the hole pulls an empty level down, electrons can drift into it. Charges are Bader's, from critic2, and count the hole's own. They're only a rough guide to a shift, since a hole makes its atom's basin swell, and the border between two atoms of one element moves easily. So a species' gain of Bader electrons overstates what the hole draws from the slab, most of all where its atom is bonded to the surface. A bond here is a distance within about 0.4 Å of the sum of two covalent radii.", "scale": "The calculation gives only differences, so each functional is made to match one measured line of each element, which no shift depends on: F 1s at 694.31 eV in HF gas (as given by Beach, 1985); S 2p3/2 at 170.2 eV in H2S gas (as given by Jolly, 1980); Hf 4f7/2 at 14.2 eV from the Fermi level in hafnium (as given by the X-Ray Data Booklet), with HSE06 made to match r²SCAN on HfCl4 gas instead; O 1s at 539.9 eV in H2O gas (as given by Ozaki et al., 2016). ", "known_errors": "Our lab check was on OH, water and small molecules on oxides, half of them on TiO₂. r²SCAN missed 14 measured shifts between two lines of one element in one sample by 0.30 eV on average, or 11% of their mean size (HSE06 by 0.31 eV and PBEsol by 0.29 eV), and by 1.1 at most, and had the right sign in 14 of the 14 of 0.2 eV or more. It missed 4 distances between lines of unlike elements by 0.34 eV on average, or 0.16% (HSE06 by 0.26 eV and PBEsol by 0.53 eV), and by 0.5 at most. That met our own marks. It had no case like this one, with such a species on this sort of substrate, so these values' errors may be larger. A transition metal's own line in a compound is less sure: r²SCAN missed 6 measured shifts of Ti, Cr, Fe and Co between gases by 0.45 eV on average, or 18% (HSE06 by 0.30 eV). The scale of Hf is set in a metallic crystal, and carries over to other materials less well. On such scales r²SCAN's binding energies of gases were off from measurements by -0.1 to +0.1 eV for Sn, -1.2 to -0.3 eV for Ti, -1.1 to -0.3 eV for Cr, +0.3 to +0.4 eV for Fe and +0.2 to +0.9 eV for Co (at most 0.3%), and no other element was tested. A distance between such a line and another element's has that error too, and shifts between like compounds should be surer. On the molecules by which we chose the PAW files, r²SCAN's shifts differed on average from those of all-electron PySCF, whose whole core relaxes, by 0.03 eV for F (3%; 8 molecules; 0.01 eV in the final-state part alone), 0.29 eV for S (6%; 6 molecules; 0.05 eV in the final-state part alone), 0.04 eV for Hf (2%; 3 molecules; 0.25 eV in the final-state part alone) and 0.03 eV for O (2%; 8 molecules; 0.05 eV in the final-state part alone). In tests on a few insulators and semiconductors, a line moved by 0.03 eV on average and 0.16 at most with the holes twice as far apart, at the same coverage (21 holes, in PBEsol); by 0.03 eV on average and 0.10 at most with a thicker slab (9 holes, in PBEsol); by 0.01 eV on average and 0.08 at most with a finer k-mesh (15 holes, in PBEsol); by 0.03 eV on average and 0.13 at most with a cutoff of 600 eV and exact projectors (9 holes, in r²SCAN). Between our thin slabs of one compound, the distance of the substrate's own lines from each other varies by up to about 0.4 eV (0.7 in SrTiO₃). No shift of a surface species from a free molecule was checked against measurements, and such a one also has the error of the face's vacuum level. The lines are for this coverage, and include the field of the species in the other cells. In three PBEsol tests outside metals, a quarter of the coverage moved a line by 0.14 to 0.37 eV, or 14 to 27% of the species' change to the vacuum level. A line also depends on its structure: bonds 0.02 Å shorter moved one molecule's Hf 4f by 0.22 eV.", "substrate": {"about": "Its own lines are of a hole on one atom near the clean slab's middle, which is only 6 Å under its outermost atoms, moved by their initial-state shifts to the mean of that element's atoms there.", "binding_energy_eV": {"Hf 4f7/2": {"r²SCAN": 20.53, "HSE06": 20.5, "PBEsol": 20.19}, "O 1s": {"r²SCAN": 534.35, "HSE06": 534.35, "PBEsol": 534.51}}, "standard_deviation_of_those_atoms'_levels_in_r²SCAN_eV": {"Hf": 0.2, "O": 0.3}, "electronic_permittivity_in_the_slab's_middle_in_r²SCAN": 4.4, "change_of_the_vacuum_level_from_the_clean_face's_in_r²SCAN_eV": 0.03}, "lines": [{"line": "F 1s", "atom": "F1", "which_is": "F in SF4, bonded to S, and to Hf of the surface", "atoms_like_it_with_itself": 1, "bond_lengths_ang": {"S": [1.85], "surface Hf": [2.34]}, "height_over_the_clean_face's_outermost_heavy_atom_ang": -1.5, "binding_energy_eV": {"r²SCAN": 690.09, "HSE06": 690.05, "PBEsol": 690.0}, "shifts": [{"from": "free SF4's F bonded to S (the one at 692.80 eV in r²SCAN, 1.66 Å from its heavy neighbour)", "eV": {"r²SCAN": -2.7, "HSE06": -2.7, "PBEsol": -2.81}, "initial-state_part_in_r²SCAN_eV": -0.69, "final-state_part_in_r²SCAN_eV": -2.01}], "in_r²SCAN": {"bader_charge_without_and_with_the_hole_e": [-0.66, 0.01], "species'_gain_of_bader_electrons_with_the_hole": 0.23, "correction_for_the_hole's_images_already_included_eV": 2.56}}, {"line": "S 2p3/2", "atom": "S2", "which_is": "S in SF4, bonded to 4 F", "atoms_like_it_with_itself": 1, "bond_lengths_ang": {"F": [1.57, 1.57, 1.66, 1.85]}, "height_over_the_clean_face's_outermost_heavy_atom_ang": -1.3, "rerun": "So r²SCAN and HSE06 were run again from r²SCAN's own ground state, which stops sooner, with less of that transfer, and those are the values here. Where a transfer is real, the first value may be the better one. PBEsol's correction for the images takes the new dipole too. At first r²SCAN gave 174.82 eV.", "doubt": "Its energy was slow to settle, probably as electrons drifted into a level that the hole pulls down. So every functional's value may include some or all of that transfer, and a measured line may be split, or lie higher. The functionals differ by over 1 eV, which is far more than usual.", "binding_energy_eV": {"r²SCAN": 174.97, "HSE06": 175.62, "PBEsol": 174.46}, "shifts": [{"from": "free SF4's S bonded to 4 F", "eV": {"r²SCAN": -2.43, "HSE06": -2.14, "PBEsol": -2.59}, "initial-state_part_in_r²SCAN_eV": -0.01, "final-state_part_in_r²SCAN_eV": -2.42}], "in_r²SCAN": {"bader_charge_without_and_with_the_hole_e": [2.53, 2.04], "species'_gain_of_bader_electrons_with_the_hole": 0.55, "correction_for_the_hole's_images_already_included_eV": 2.51}}, {"line": "F 1s", "atom": "F3", "which_is": "F in SF4, bonded to S", "atoms_like_it_with_itself": 1, "bond_lengths_ang": {"S": [1.66]}, "height_over_the_clean_face's_outermost_heavy_atom_ang": -0.9, "binding_energy_eV": {"r²SCAN": 691.59, "HSE06": 691.61, "PBEsol": 691.42}, "shifts": [{"from": "free SF4's F bonded to S (the one at 692.80 eV in r²SCAN, 1.66 Å from its heavy neighbour)", "eV": {"r²SCAN": -1.21, "HSE06": -1.14, "PBEsol": -1.39}, "initial-state_part_in_r²SCAN_eV": 0.59, "final-state_part_in_r²SCAN_eV": -1.8}], "in_r²SCAN": {"bader_charge_without_and_with_the_hole_e": [-0.66, 0.03], "species'_gain_of_bader_electrons_with_the_hole": 0.23, "correction_for_the_hole's_images_already_included_eV": 2.62}}, {"line": "F 1s", "atom": "F4", "which_is": "F in SF4, bonded to S", "atoms_like_it_with_itself": 2, "bond_lengths_ang": {"S": [1.57]}, "height_over_the_clean_face's_outermost_heavy_atom_ang": 0.2, "doubt": "Its energy was slow to settle, probably as electrons drifted into a level that the hole pulls down. So every functional's value may include some or all of that transfer, and a measured line may be split, or lie higher. ", "binding_energy_eV": {"r²SCAN": 692.96, "HSE06": 693.12, "PBEsol": 692.75}, "shifts": [{"from": "free SF4's F bonded to S (the mean of 2 such atoms, at 695.08 eV in r²SCAN)", "eV": {"r²SCAN": -2.11, "HSE06": -1.98, "PBEsol": -2.22}, "initial-state_part_in_r²SCAN_eV": -0.18, "final-state_part_in_r²SCAN_eV": -1.93}], "in_r²SCAN": {"bader_charge_without_and_with_the_hole_e": [-0.66, 0.04], "species'_gain_of_bader_electrons_with_the_hole": 0.35, "range_of_the_like_atoms'_initial-state_shifts_from_this_one_eV": [0.0, 0.21], "correction_for_the_hole's_images_already_included_eV": 2.7}}, {"line": "Hf 4f7/2", "atom": "Hf5", "which_is": "surface Hf bonded to 6 O, and to F of the species", "atoms_like_it_with_itself": 1, "bond_lengths_ang": {"O": [2.0, 2.07, 2.07, 2.1, 2.22, 2.28], "species F": [2.34]}, "height_over_the_clean_face's_outermost_heavy_atom_ang": -3.3, "binding_energy_eV": {"r²SCAN": 20.87, "HSE06": 20.87, "PBEsol": 20.52}, "shifts": [{"from": "the substrate's own line", "eV": {"r²SCAN": 0.35, "HSE06": 0.37, "PBEsol": 0.33}, "initial-state_part_in_r²SCAN_eV": 0.23, "final-state_part_in_r²SCAN_eV": 0.12}], "in_r²SCAN": {"bader_charge_without_and_with_the_hole_e": [2.64, 2.79], "correction_for_the_hole's_images_already_included_eV": 2.35}}], "agreement_of_the_functionals": {"shifts_whose_sign_they_agree_on": 5, "shifts_whose_sign_they_disagree_on": 0, "their_mean_span": "0.22 eV, or 12% of the shifts' mean size"}, "clean_face's_top_atoms'_binding_energies_in_r²SCAN_eV": ["Hf bonded to 6 O, 3.3 Å deep: 20.79", "Hf bonded to 7 O, 3.3 Å deep: 20.74"], "structure": {"about": "In Å, with z along the outward normal. The atoms with lines are numbered, and the rest of the species and the slab's nearest atoms follow.", "cell_ang": [[11.045, 0.0, 0.0], [-0.301, 10.819, 0.0], [0.0, 0.0, 23.0]], "atoms": ["F1 0.00 0.00 0.00", "S2 -0.41 1.79 0.23", "F3 -0.55 3.38 0.68", "F4 -0.52 1.40 1.75", "Hf5 -0.58 -1.46 -1.74", "F 1.15 1.97 0.21", "O -1.52 -1.99 -3.42", "O 0.34 0.09 -2.76", "O 1.43 -1.93 -1.58", "O -2.09 -1.80 -0.32", "O -1.98 0.26 -1.90", "O -0.26 -3.68 -2.09", "O -0.20 2.96 -2.05", "H -2.80 3.61 1.94", "H -2.20 -2.75 -0.09", "O -2.63 3.67 -1.14", "Hf -1.10 5.09 -1.54", "H -3.36 1.15 1.57", "O 3.30 3.41 -1.15", "H -2.54 5.56 0.56", "O -3.37 1.21 0.61", "Hf 1.73 3.51 -2.37", "O 0.94 5.19 -1.35", "O -1.98 6.08 -0.04", "H 4.25 2.48 0.70", "O -3.60 3.92 1.50", "Hf 2.27 -0.57 -2.98", "O 2.46 1.52 -2.73", "Hf -3.60 -0.31 -0.90", "Hf -0.83 -3.74 -4.19"]}, "run_times": ["the ground state of a slab in VASP, in PBEsol and then r²SCAN and then HSE06, with its answer to a field (110 atoms): 1,978 s on 16 vCPUs (AMD EPYC).", "a core hole of a slab in VASP, in PBEsol and then r²SCAN and then HSE06, 5 runs (110 atoms): 1,038 to 2,066 s each on 16 vCPUs (AMD EPYC).", "a core hole of a slab in VASP, in r²SCAN and then HSE06 (110 atoms): 1,433 s on 16 vCPUs (AMD EPYC)."]}